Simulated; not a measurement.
{"formula": "NbCuIn", "space_group": "I4mm", "property": "orbital make-up of the electronic states", "method": {"name": "r²SCAN, with Löwdin's projections of the states", "program": "our DFT code", "known_error": "In our tests on 61 crystals, our DFT code and VASP agreed within 0.05 eV on a centre and 1 point on a share nine times in ten, but another choice of orbitals often changes a share by 10 to 60% of itself, and typically moves a centre by 0.1 eV, or by 0.3 for an early metal's d and 0.7 for a metal's p."}, "notes": ["Our DFT code projects the states on free atoms' orbitals, made orthogonal by Löwdin's method, and our own script averages over energy, so counts and shares are approximate.", "A shell's centre is the mean energy of the middle 80% of its filled states, over all its element's atoms, and its marks are the means around their 10% and 90% points. Its count includes its share of the bonds, so a formally empty shell has one too.", "Energies are from the Fermi level, and states are counted down to −12 eV, or −17 for Nb 4d, In 5s and In 5p. A shell may have gaps between its marks, so its centre is a mean and needn't be a level. Weight in a distant band can pull a mark far out, and the centre too.", "Densities of states are of both spins, and are converged to about 5%, except beside narrow peaks and in dips. Those at the Fermi level are averaged over about 0.1 eV, so beside a steep edge they take in its tail.", "The rest of the states lies in shells that aren't named, such as most elements' outer s, or in no orbital, as between the atoms. Most metals' empty p shells aren't projected on, so their neighbours' counts and shares take in part of that weight.", "These states are calculated without spin–orbit coupling, which would split In 5p."], "structure": {"cell": {"a": 2.985, "c": 11.296}, "sites": [["Nb", "2a", 0, 0, 0], ["Cu", "2a", 0, 0, 0.3482], ["In", "2a", 0, 0, 0.6929]], "relaxed_in": "r²SCAN", "starting_structure": "a calculated one from the Alexandria database"}, "values": {"filled_shells": {"Nb 4d": {"electrons_per_atom": 4.4, "centre_eV": -2.15, "lower_mark_eV": -4.7, "upper_mark_eV": -0.6}, "Cu 3d": {"electrons_per_atom": 9.7, "centre_eV": -3.62, "lower_mark_eV": -4.4, "upper_mark_eV": -2.5}, "In 5s": {"electrons_per_atom": 1.0, "centre_eV": -6.76, "lower_mark_eV": -9.7, "upper_mark_eV": -2.7}, "In 5p": {"electrons_per_atom": 2.4, "centre_eV": -3.87, "lower_mark_eV": -8.0, "upper_mark_eV": -1.1}}, "states_at_the_fermi_level_per_eV_per_atom": 0.35, "mean_states_per_eV_per_atom_in_ranges_from_the_fermi_level": {"−1.5 to 0 eV": 0.62, "−0.3 to 0 eV": 0.34, "0 to 0.3 eV": 0.36, "0 to 1.5 eV": 0.57}, "shares_at_the_fermi_level_percent": {"Nb 4d": 74, "In 5p": 12, "Cu 3d": 7, "In 5s": 1, "the rest": 6}, "states_at_the_fermi_level_per_eV_per_atom_of_its_element": {"Nb 4d": 0.79, "Cu 3d": 0.073, "In 5s": 0.013, "In 5p": 0.12}}, "ground_state": {"method": "r²SCAN", "program": "our DFT code", "energy_above_hull_meV_per_atom": 66, "magnetic_order": "none"}, "notes_on_the_results": {"notes": ["Within 1.5 eV of the Fermi level the density of states, per eV and atom and averaged over about 0.1 eV, is highest (1.15) at +1.40 eV. Within 1.5 eV of the Fermi level it is lowest (0.32) at −0.25 eV."]}, "run_times": {"this_property": ["Our DFT code, r²SCAN single point with density of states (3 atoms, 12×12×12 k-mesh, 23×23×23 k-mesh for the density of states): 65 s on 4 vCPUs (Intel Xeon)."]}}